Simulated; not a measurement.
{"formula": "FeRh5Zn2", "space_group": "I4/mmm", "property": "magnetic moments under pressure", "method": {"name": "r²SCAN, from cells of slightly less and more volume with the shape and atoms relaxed, at 0 K", "program": "dft", "known_error": "In our tests of r²SCAN on three strongly magnetic metals, the net moment's fall with pressure was within 12% of the measured one in two of them, but three times too small in YFe₂, and in 29 crystals whose d ln m/d ln V was 1 or more, another meta-GGA found no magnetic order in half, and typically differed by a factor of two in the rest."}, "notes": ["The remaining notes are on the crystal's structure and ground state.", "r²SCAN puts the magnetic metals Cr, Fe and Co too low in energy beside many of their compounds, so one that has been made can seem unstable, most of all where that element is among its competing phases.", "r²SCAN can give a metal moments that are too large, or that the real one lacks, and can choose the wrong order."], "values": {"log_moment_slope_with_log_volume": 0.62, "hydrostatic_bulk_modulus_GPa": 215}, "structure": {"cell": {"a": 3.892, "c": 14.198}, "sites": [["Fe", "2a", 0, 0, 0], ["Rh", "2b", 0, 0, 0.5], ["Rh", "8g", 0, 0.5, 0.1259], ["Zn", "4e", 0, 0, 0.2492]], "relaxed_in": "r²SCAN", "starting_structure": "a calculated one from the Alexandria database"}, "ground_state": {"method": "r²SCAN", "program": "dft", "energy_above_hull_meV_per_atom": 74, "magnetic_order": "antiferromagnetic"}, "notes_on_the_results": {"notes": ["With 2% less and more volume (steps of 0.02 in ln V), and the shape and atoms relaxed, in the same magnetic order, the pressure changes by +4.51 and −4.08 GPa, which is a bulk modulus of 215 GPa. Each 1% of volume changes a by 0.31% and c by 0.37%.", "The integral of the spin density's size, which is 0.57 μB per atom, changes by −1.24% when squeezed and by +1.23% when stretched, so d ln m/d ln V is 0.62."]}, "run_times": {"this_property": ["r²SCAN relaxation in a fixed cell, 7 runs (16 atoms, 400 k-points, spin-polarised): from 14 s (1 step) to 61 s (3 steps) on 16 vCPUs, summing to 3.0 min."]}}